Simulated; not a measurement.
{"formula": "MgMoTeO6", "space_group": "P2_12_12", "property": "point defect", "of": {"defect": "O vacancy", "site": ["O", "4c", 0.1492, 0.2831, 0.5721]}, "method": {"name": "DD-RSH-CAM supercell at one k-point, with the atoms held where r²SCAN+rVV10 left them after a search in PBEsol, and corrected for its size", "program": "VASP 6.6.1, with our DFT code for the band gap and the permittivities, and pydefect 0.10.1 for the correction", "known_error": "Seven anion vacancies' levels were 0.2 eV from measured ones on average."}, "notes": ["Only the nearest neighbours are listed, so longer bonds may be left out.", "The remaining notes are on the crystal's structure and ground state.", "In a wide-gap oxide of Ti, V, Nb, Ta, Mo or W, the gap in r²SCAN+rVV10 is typically 0 to 15% below the measured edge of absorption, by our tests."], "caution": "Some of these results are doubtful; see the notes after them.", "structure": {"cell": {"a": 5.02, "b": 5.255, "c": 8.816}, "sites": [["Mg", "2a", 0, 0, 0.0317], ["Mo", "2b", 0, 0.5, 0.6889], ["Te", "2b", 0, 0.5, 0.2465], ["O", "4c", 0.1492, 0.2831, 0.5721], ["O", "4c", 0.2233, 0.671, 0.1065], ["O", "4c", 0.2346, 0.1733, 0.2068]], "relaxed_in": "r²SCAN+rVV10", "starting_structure": "a measured one from the Crystallography Open Database"}, "values": {"host_band_gap_eV": 5.24, "stable_charges": [2, 1, -2], "transition_levels": [{"charges": "+2/+1", "above_valence_band_eV": 2.86, "below_conduction_band_eV": 2.38}, {"charges": "+1/-2", "above_valence_band_eV": 4.26, "below_conduction_band_eV": 0.99}]}, "ground_state": {"method": "r²SCAN+rVV10", "program": "our DFT code", "energy_above_hull_meV_per_atom": 11, "magnetic_order": "none"}, "notes_on_the_results": {"notes": ["Charges from +2 to −2 were calculated, in a supercell of 72 atoms whose images lie 10.3 Å apart. There, at one mean-value k-point, away from Γ, VASP relaxed eleven defect structures with PBEsol, and then, with r²SCAN+rVV10, the best at each charge that the defect held. A relaxation stops, often at its first step in the second functional, once it is predicted to gain under 4 meV more in the first or 8 meV in the second, and that gain is counted. One that runs out of steps may have up to 50 meV left. The size correction (after Kumagai and Oba) uses a static permittivity of 6 to 21 by axis. Of three sites it is on the one that is lowest at a charge of +2, by 0.06 and 0.63 eV in PBEsol. Its other charges were started only there, and on another site its levels may differ.", "VASP then ran DD-RSH-CAM on five of the defect's structures and on the perfect cell, with the atoms held. Those are the states that were stable in r²SCAN or might become so, and the hybrid hasn't tested any other charge. The valence-band top is the perfect cell's highest level, moved by r²SCAN's step from its k-point to the true top, and the gap of 5.2 eV is DD-RSH-CAM's by our DFT code. These values leave out spin–orbit coupling, which narrows the ground state's gap by 0.03 eV. DD-RSH-CAM's share of exact exchange falls from 100% at short range to 24% at long range, which is the inverse of the crystal's electronic permittivity, and is half way between at 0.4 Å. Where a band edge is made of d levels whose shell isn't full, DD-RSH-CAM's gap can be far too wide: by 1 to 3 eV in the monoxides from MnO to NiO (Liu et al., 2020, J. Phys.: Condens. Matter 32, 015502). In our tests it is 0.7 eV too wide in TiO₂, whose shell is empty, and in LiCoO₂, whose cobalt has no moment, it is 6.5 eV where HSE06 gives 4.2.", "As the Fermi level rises through the gap, the defect's charge goes from +2 to +1, then −2. (+2/+1) lies 2.86 eV above the valence-band top and 2.38 eV below the conduction-band bottom. (+1/−2) lies 4.26 eV above the valence-band top and 0.99 eV below the conduction-band bottom. It takes more than one electron at once (negative U), and there the charge 0 lies 0.16 eV higher and −1 lies 0.27 eV higher.", "Counting from the valence-band top, the study from r²SCAN+rVV10's energies, in HSE06's gap of 4.2 eV, has (+2/+1) at 2.74 eV; (+1/−2) at 3.34 eV. That puts (+2/+1) 1.46 eV and (+1/−2) 0.85 eV below HSE06's conduction-band bottom.", "At a charge of +2, its nearest Mo (at first 1.71 Å away) moves about 0.85 Å outwards. At a charge of +1, with one unpaired electron and 81% of the atoms' spin on one Mo, its nearest Mo (at first 1.71 Å away) moves about 0.85 Å outwards. At a charge of −2, one Te atom nearby moves 1.2 Å towards the site, and then has 1 O at 1.99 Å.", "At a charge of +1, DD-RSH-CAM leaves a force of 2.1 eV/Å, net of any in the perfect cell, on an atom, so that state might gain up to some tenths of an eV by relaxing."]}, "run_times": {"this_property": ["Our DFT code, r²SCAN DFPT permittivity and Born charges with their ground state (18 atoms, 48 k-points, further k-points of its own for the field's response): 19 s on 16 vCPUs (AMD EPYC).", "Our DFT code, RPA@r²SCAN dielectric matrix at one q-point with its ground state (18 atoms, 4 k-points, 970 empty bands, 150 eV screening cutoff): 47 s on 16 vCPUs (AMD EPYC).", "Our DFT code, DD-RSH-CAM single point (18 atoms, 24 k-points): 26 s on 16 vCPUs (AMD EPYC).", "Our DFT code, DD-RSH-CAM's screened stand-in single point with band energies (18 atoms, 24 k-points, bands at 6 k-points): 91 s on 16 vCPUs (AMD EPYC).", "Our DFT code, r²SCAN single point, 2 runs (18 atoms): 19 s (48 k-points) and 27 s (150 k-points) on 4 vCPUs (AMD EPYC).", "Our DFT code, r²SCAN single point with band energies (18 atoms, 48 k-points, bands at 72 k-points): 12 s on 16 vCPUs (AMD EPYC).", "Our DFT code, r²SCAN single point with band energies, 3 runs (18 atoms): from 19 s (48 k-points, bands at 27 k-points) to 22 s (72 k-points, bands at 4 k-points) on 4 vCPUs (AMD EPYC), summing to 63 s.", "Our DFT code, HSE06 single point with band energies (18 atoms, 24 k-points, bands at 6 k-points): 81 s on 16 vCPUs (AMD EPYC).", "Our DFT code, r²SCAN DFPT Γ-point phonons, permittivity and Born charges with their ground state (18 atoms, 48 k-points, further k-points of its own for the field's response): 58 s on 16 vCPUs (AMD EPYC).", "pydefect, finite-size charge corrections, 18 runs: 2 to 3 s each on 4 vCPUs, summing to 40 s.", "Its runs, timed or not, include those on the perfect crystal, and the semilocal search for the defect's structures."]}}